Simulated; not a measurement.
{"series": "On β-Si₃N₄(0001) with 6.0 F and 6.0 NH per nm², Al(CH₃)₂L hands one L to one Si atom, and leaves with one of the surface's halogen atoms", "what_changes": "the ligand L", "about": "These values are gathered from the members' own records, and the series may have further members that aren't given here. A pair of members is compared in the methods that have both. The methods disagree on it if two put it in opposite orders, each by more than any stated margin, and it's otherwise too close to tell if one is within that margin. Signs are counted likewise. A percentage is null where the mean size is within the margin. Agreement between methods doesn't show that they're right.", "quantities": [{"quantity": "the barrier from the lowest earlier minimum on the surface to the saddle, in eV", "methods_and_checks": ["A model of a step in thermal atomic layer etching. Materials and reagents are varied systematically, so this pair needn't be a known or workable etch. A star marks what is bound to the surface. Each gas is the one written molecule, though some would condense or form dimers, as those of Al and Ga do strongly. Plane-wave PAW DFT on slabs in the DFT code, with no zero-point terms. A learned potential proposed the structures, r²SCAN+rVV10 converged them, and any other method is a single point on those. This sort missed our check against the temperatures at which chlorosilanes begin to exchange Cl for F on fluoride powders, which tests only an order. Over 14 cases, the path's highest point over the free reagent in r²SCAN+rVV10 put 16 of 22 like pairs (73%) in the measured order, where the mark was 75% and chance gives 50%. No other reagent or sort of surface was tested. Si(CH₃)₄, which doesn't react, lay above SiCl₄ on 5 of the 5 fluorides that have both values, where the mark was 5 of 6. No single step's measured barrier was found. RPBE has no dispersion term, so can put a state that dispersion binds, as it does a large adsorbed molecule, far too high. The methods' agreement is therefore also counted without it. A value “on a cluster” is a hybrid's on the slab, corrected to the named method on a cluster that is cut from it, and so isn't independent of that hybrid's. A search with twice the effort and another seed led DFT to a highest saddle or a product over 0.1 eV lower in 8 of 28 repeated cases (by up to 1.19 eV), and to another sort of outcome in 3. On bare oxides alone, it found a lower one in 4 of 7. "], "members": [{"member": "CH₃", "note": "F* + Al(CH₃)₃ → CH₃* + AlF(CH₃)₂. Al goes to a terminal F of the same Si atom. The Al–F bond is already made at the path's start, and its forming may have a barrier. Its own record lists a doubt.", "r²SCAN+rVV10": 1.46, "CCSD(T) on a cluster": 1.53, "HSE06-D3(BJ)": 1.5, "rev-vdW-DF2": 1.42, "RPBE": 1.81, "ωB97M-V": 1.49}, {"member": "Cl", "note": "F* + AlCl(CH₃)₂ → Cl* + AlF(CH₃)₂. Al goes to a terminal F of the same Si atom. The Al–F bond is already made at the path's start, and its forming may have a barrier. Its own record lists a doubt.", "r²SCAN+rVV10": 1.55, "CCSD(T) on a cluster": 1.67, "HSE06-D3(BJ)": 1.59, "rev-vdW-DF2": 1.42, "RPBE": 1.59, "ωB97M-V": 1.57}], "agreement": {"margin": 0.03, "all methods but CCSD(T) on a cluster and RPBE": {"on_each_member's_sign": {"agree": 2, "disagree": 0}, "on_each_pair's_order": {"agree": 0, "disagree": 0, "too_close_to_tell": 1}}, "all methods": {"on_each_member's_sign": {"agree": 2, "disagree": 0}, "on_each_pair's_order": {"agree": 0, "disagree": 1}}, "HSE06-D3(BJ) against r²SCAN+rVV10": {"on_each_member's_sign": {"agree": 2, "disagree": 0}, "on_each_pair's_order": {"agree": 1, "disagree": 0}, "mean_difference": 0.04, "mean_absolute_difference_as_percent_of_the_mean_size": 2.7, "mean_absolute_difference_in_changes_between_members_as_percent_of_their_mean_size": 0.0}, "rev-vdW-DF2 against r²SCAN+rVV10": {"on_each_member's_sign": {"agree": 2, "disagree": 0}, "on_each_pair's_order": {"agree": 0, "disagree": 0, "too_close_to_tell": 1}, "mean_difference": -0.085, "mean_absolute_difference_as_percent_of_the_mean_size": 5.6, "mean_absolute_difference_in_changes_between_members_as_percent_of_their_mean_size": 100.0}, "ωB97M-V against r²SCAN+rVV10": {"on_each_member's_sign": {"agree": 2, "disagree": 0}, "on_each_pair's_order": {"agree": 1, "disagree": 0}, "mean_difference": 0.025, "mean_absolute_difference_as_percent_of_the_mean_size": 1.7, "mean_absolute_difference_in_changes_between_members_as_percent_of_their_mean_size": 11.1}, "CCSD(T) on a cluster against r²SCAN+rVV10": {"on_each_member's_sign": {"agree": 2, "disagree": 0}, "on_each_pair's_order": {"agree": 1, "disagree": 0}, "mean_difference": 0.095, "mean_absolute_difference_as_percent_of_the_mean_size": 6.3, "mean_absolute_difference_in_changes_between_members_as_percent_of_their_mean_size": 55.6}, "RPBE against r²SCAN+rVV10": {"on_each_member's_sign": {"agree": 2, "disagree": 0}, "on_each_pair's_order": {"agree": 0, "disagree": 1}, "mean_difference": 0.195, "mean_absolute_difference_as_percent_of_the_mean_size": 13.0, "mean_absolute_difference_in_changes_between_members_as_percent_of_their_mean_size": 344.4}}}, {"quantity": "the largest rise on the whole way from the reactants to the products, any desorption included, in eV", "methods_and_checks": ["A model of a step in thermal atomic layer etching. Materials and reagents are varied systematically, so this pair needn't be a known or workable etch. A star marks what is bound to the surface. Each gas is the one written molecule, though some would condense or form dimers, as those of Al and Ga do strongly. Plane-wave PAW DFT on slabs in the DFT code, with no zero-point terms. A learned potential proposed the structures, r²SCAN+rVV10 converged them, and any other method is a single point on those. This sort missed our check against the temperatures at which chlorosilanes begin to exchange Cl for F on fluoride powders, which tests only an order. Over 14 cases, the path's highest point over the free reagent in r²SCAN+rVV10 put 16 of 22 like pairs (73%) in the measured order, where the mark was 75% and chance gives 50%. No other reagent or sort of surface was tested. Si(CH₃)₄, which doesn't react, lay above SiCl₄ on 5 of the 5 fluorides that have both values, where the mark was 5 of 6. No single step's measured barrier was found. RPBE has no dispersion term, so can put a state that dispersion binds, as it does a large adsorbed molecule, far too high. The methods' agreement is therefore also counted without it. A value “on a cluster” is a hybrid's on the slab, corrected to the named method on a cluster that is cut from it, and so isn't independent of that hybrid's. A search with twice the effort and another seed led DFT to a highest saddle or a product over 0.1 eV lower in 8 of 28 repeated cases (by up to 1.19 eV), and to another sort of outcome in 3. On bare oxides alone, it found a lower one in 4 of 7. "], "members": [{"member": "CH₃", "note": "F* + Al(CH₃)₃ → CH₃* + AlF(CH₃)₂. Al goes to a terminal F of the same Si atom. The Al–F bond is already made at the path's start, and its forming may have a barrier. Its own record lists a doubt.", "r²SCAN+rVV10": 1.46, "CCSD(T) on a cluster": 1.53, "HSE06-D3(BJ)": 1.5, "rev-vdW-DF2": 1.42, "RPBE": 1.99, "ωB97M-V": 1.49}, {"member": "Cl", "note": "F* + AlCl(CH₃)₂ → Cl* + AlF(CH₃)₂. Al goes to a terminal F of the same Si atom. The Al–F bond is already made at the path's start, and its forming may have a barrier. Its own record lists a doubt.", "r²SCAN+rVV10": 1.55, "CCSD(T) on a cluster": 1.67, "HSE06-D3(BJ)": 1.59, "rev-vdW-DF2": 1.42, "RPBE": 1.66, "ωB97M-V": 1.57}], "agreement": {"margin": 0.03, "all methods but CCSD(T) on a cluster and RPBE": {"on_each_member's_sign": {"agree": 2, "disagree": 0}, "on_each_pair's_order": {"agree": 0, "disagree": 0, "too_close_to_tell": 1}}, "all methods": {"on_each_member's_sign": {"agree": 2, "disagree": 0}, "on_each_pair's_order": {"agree": 0, "disagree": 1}}, "HSE06-D3(BJ) against r²SCAN+rVV10": {"on_each_member's_sign": {"agree": 2, "disagree": 0}, "on_each_pair's_order": {"agree": 1, "disagree": 0}, "mean_difference": 0.04, "mean_absolute_difference_as_percent_of_the_mean_size": 2.7, "mean_absolute_difference_in_changes_between_members_as_percent_of_their_mean_size": 0.0}, "rev-vdW-DF2 against r²SCAN+rVV10": {"on_each_member's_sign": {"agree": 2, "disagree": 0}, "on_each_pair's_order": {"agree": 0, "disagree": 0, "too_close_to_tell": 1}, "mean_difference": -0.085, "mean_absolute_difference_as_percent_of_the_mean_size": 5.6, "mean_absolute_difference_in_changes_between_members_as_percent_of_their_mean_size": 100.0}, "ωB97M-V against r²SCAN+rVV10": {"on_each_member's_sign": {"agree": 2, "disagree": 0}, "on_each_pair's_order": {"agree": 1, "disagree": 0}, "mean_difference": 0.025, "mean_absolute_difference_as_percent_of_the_mean_size": 1.7, "mean_absolute_difference_in_changes_between_members_as_percent_of_their_mean_size": 11.1}, "CCSD(T) on a cluster against r²SCAN+rVV10": {"on_each_member's_sign": {"agree": 2, "disagree": 0}, "on_each_pair's_order": {"agree": 1, "disagree": 0}, "mean_difference": 0.095, "mean_absolute_difference_as_percent_of_the_mean_size": 6.3, "mean_absolute_difference_in_changes_between_members_as_percent_of_their_mean_size": 55.6}, "RPBE against r²SCAN+rVV10": {"on_each_member's_sign": {"agree": 2, "disagree": 0}, "on_each_pair's_order": {"agree": 0, "disagree": 1}, "mean_difference": 0.32, "mean_absolute_difference_as_percent_of_the_mean_size": 21.3, "mean_absolute_difference_in_changes_between_members_as_percent_of_their_mean_size": 466.7}}}, {"quantity": "the saddle's energy from the gas, in eV", "methods_and_checks": ["A model of a step in thermal atomic layer etching. Materials and reagents are varied systematically, so this pair needn't be a known or workable etch. A star marks what is bound to the surface. Each gas is the one written molecule, though some would condense or form dimers, as those of Al and Ga do strongly. Plane-wave PAW DFT on slabs in the DFT code, with no zero-point terms. A learned potential proposed the structures, r²SCAN+rVV10 converged them, and any other method is a single point on those. This sort missed our check against the temperatures at which chlorosilanes begin to exchange Cl for F on fluoride powders, which tests only an order. Over 14 cases, the path's highest point over the free reagent in r²SCAN+rVV10 put 16 of 22 like pairs (73%) in the measured order, where the mark was 75% and chance gives 50%. No other reagent or sort of surface was tested. Si(CH₃)₄, which doesn't react, lay above SiCl₄ on 5 of the 5 fluorides that have both values, where the mark was 5 of 6. No single step's measured barrier was found. RPBE has no dispersion term, so can put a state that dispersion binds, as it does a large adsorbed molecule, far too high. The methods' agreement is therefore also counted without it. A value “on a cluster” is a hybrid's on the slab, corrected to the named method on a cluster that is cut from it, and so isn't independent of that hybrid's. A search with twice the effort and another seed led DFT to a highest saddle or a product over 0.1 eV lower in 8 of 28 repeated cases (by up to 1.19 eV), and to another sort of outcome in 3. On bare oxides alone, it found a lower one in 4 of 7. "], "members": [{"member": "CH₃", "note": "F* + Al(CH₃)₃ → CH₃* + AlF(CH₃)₂. Al goes to a terminal F of the same Si atom. The Al–F bond is already made at the path's start, and its forming may have a barrier. Its own record lists a doubt.", "r²SCAN+rVV10": 0.74, "CCSD(T) on a cluster": 0.79, "HSE06-D3(BJ)": 0.74, "rev-vdW-DF2": 0.84, "RPBE": 1.99, "ωB97M-V": 0.75}, {"member": "Cl", "note": "F* + AlCl(CH₃)₂ → Cl* + AlF(CH₃)₂. Al goes to a terminal F of the same Si atom. The Al–F bond is already made at the path's start, and its forming may have a barrier. Its own record lists a doubt.", "r²SCAN+rVV10": 0.64, "CCSD(T) on a cluster": 0.76, "HSE06-D3(BJ)": 0.62, "rev-vdW-DF2": 0.67, "RPBE": 1.66, "ωB97M-V": 0.65}], "agreement": {"margin": 0.03, "all methods but CCSD(T) on a cluster and RPBE": {"on_each_member's_sign": {"agree": 2, "disagree": 0}, "on_each_pair's_order": {"agree": 1, "disagree": 0}}, "all methods": {"on_each_member's_sign": {"agree": 2, "disagree": 0}, "on_each_pair's_order": {"agree": 0, "disagree": 0, "too_close_to_tell": 1}}, "HSE06-D3(BJ) against r²SCAN+rVV10": {"on_each_member's_sign": {"agree": 2, "disagree": 0}, "on_each_pair's_order": {"agree": 1, "disagree": 0}, "mean_difference": -0.01, "mean_absolute_difference_as_percent_of_the_mean_size": 1.4, "mean_absolute_difference_in_changes_between_members_as_percent_of_their_mean_size": 20.0}, "rev-vdW-DF2 against r²SCAN+rVV10": {"on_each_member's_sign": {"agree": 2, "disagree": 0}, "on_each_pair's_order": {"agree": 1, "disagree": 0}, "mean_difference": 0.065, "mean_absolute_difference_as_percent_of_the_mean_size": 9.4, "mean_absolute_difference_in_changes_between_members_as_percent_of_their_mean_size": 70.0}, "ωB97M-V against r²SCAN+rVV10": {"on_each_member's_sign": {"agree": 2, "disagree": 0}, "on_each_pair's_order": {"agree": 1, "disagree": 0}, "mean_difference": 0.01, "mean_absolute_difference_as_percent_of_the_mean_size": 1.4, "mean_absolute_difference_in_changes_between_members_as_percent_of_their_mean_size": 0.0}, "CCSD(T) on a cluster against r²SCAN+rVV10": {"on_each_member's_sign": {"agree": 2, "disagree": 0}, "on_each_pair's_order": {"agree": 0, "disagree": 0, "too_close_to_tell": 1}, "mean_difference": 0.085, "mean_absolute_difference_as_percent_of_the_mean_size": 12.3, "mean_absolute_difference_in_changes_between_members_as_percent_of_their_mean_size": 70.0}, "RPBE against r²SCAN+rVV10": {"on_each_member's_sign": {"agree": 2, "disagree": 0}, "on_each_pair's_order": {"agree": 1, "disagree": 0}, "mean_difference": 1.14, "mean_absolute_difference_as_percent_of_the_mean_size": 164.5, "mean_absolute_difference_in_changes_between_members_as_percent_of_their_mean_size": 230.0}}}, {"quantity": "the adsorption energy, in eV", "methods_and_checks": ["A model of a step in thermal atomic layer etching. Materials and reagents are varied systematically, so this pair needn't be a known or workable etch. A star marks what is bound to the surface. Each gas is the one written molecule, though some would condense or form dimers, as those of Al and Ga do strongly. Plane-wave PAW DFT on slabs in the DFT code, with no zero-point terms. A learned potential proposed the structures, r²SCAN+rVV10 converged them, and any other method is a single point on those. This sort missed our check against the temperatures at which chlorosilanes begin to exchange Cl for F on fluoride powders, which tests only an order. Over 14 cases, the path's highest point over the free reagent in r²SCAN+rVV10 put 16 of 22 like pairs (73%) in the measured order, where the mark was 75% and chance gives 50%. No other reagent or sort of surface was tested. Si(CH₃)₄, which doesn't react, lay above SiCl₄ on 5 of the 5 fluorides that have both values, where the mark was 5 of 6. No single step's measured barrier was found. RPBE has no dispersion term, so can put a state that dispersion binds, as it does a large adsorbed molecule, far too high. The methods' agreement is therefore also counted without it. A value “on a cluster” is a hybrid's on the slab, corrected to the named method on a cluster that is cut from it, and so isn't independent of that hybrid's. A search with twice the effort and another seed led DFT to a highest saddle or a product over 0.1 eV lower in 8 of 28 repeated cases (by up to 1.19 eV), and to another sort of outcome in 3. On bare oxides alone, it found a lower one in 4 of 7. "], "members": [{"member": "CH₃", "note": "F* + Al(CH₃)₃ → CH₃* + AlF(CH₃)₂. The gas is bound as an adduct, by its Al to the surface's F. Its own record lists a doubt.", "r²SCAN+rVV10": -0.73, "CCSD(T) on a cluster": -0.74, "HSE06-D3(BJ)": -0.76, "rev-vdW-DF2": -0.59, "RPBE": 0.17, "ωB97M-V": -0.74}, {"member": "Cl", "note": "F* + AlCl(CH₃)₂ → Cl* + AlF(CH₃)₂. The gas is bound as an adduct, by its Al to the surface's F. Its own record lists a doubt.", "r²SCAN+rVV10": -0.9, "CCSD(T) on a cluster": -0.91, "HSE06-D3(BJ)": -0.97, "rev-vdW-DF2": -0.75, "RPBE": 0.07, "ωB97M-V": -0.92}], "agreement": {"margin": 0.03, "all methods but CCSD(T) on a cluster and RPBE": {"on_each_member's_sign": {"agree": 2, "disagree": 0}, "on_each_pair's_order": {"agree": 1, "disagree": 0}}, "all methods": {"on_each_member's_sign": {"agree": 0, "disagree": 2}, "on_each_pair's_order": {"agree": 1, "disagree": 0}}, "HSE06-D3(BJ) against r²SCAN+rVV10": {"on_each_member's_sign": {"agree": 2, "disagree": 0}, "on_each_pair's_order": {"agree": 1, "disagree": 0}, "mean_difference": -0.05, "mean_absolute_difference_as_percent_of_the_mean_size": 6.1, "mean_absolute_difference_in_changes_between_members_as_percent_of_their_mean_size": 23.5}, "rev-vdW-DF2 against r²SCAN+rVV10": {"on_each_member's_sign": {"agree": 2, "disagree": 0}, "on_each_pair's_order": {"agree": 1, "disagree": 0}, "mean_difference": 0.145, "mean_absolute_difference_as_percent_of_the_mean_size": 17.8, "mean_absolute_difference_in_changes_between_members_as_percent_of_their_mean_size": 5.9}, "ωB97M-V against r²SCAN+rVV10": {"on_each_member's_sign": {"agree": 2, "disagree": 0}, "on_each_pair's_order": {"agree": 1, "disagree": 0}, "mean_difference": -0.015, "mean_absolute_difference_as_percent_of_the_mean_size": 1.8, "mean_absolute_difference_in_changes_between_members_as_percent_of_their_mean_size": 5.9}, "CCSD(T) on a cluster against r²SCAN+rVV10": {"on_each_member's_sign": {"agree": 2, "disagree": 0}, "on_each_pair's_order": {"agree": 1, "disagree": 0}, "mean_difference": -0.01, "mean_absolute_difference_as_percent_of_the_mean_size": 1.2, "mean_absolute_difference_in_changes_between_members_as_percent_of_their_mean_size": 0.0}, "RPBE against r²SCAN+rVV10": {"on_each_member's_sign": {"agree": 0, "disagree": 2}, "on_each_pair's_order": {"agree": 1, "disagree": 0}, "mean_difference": 0.935, "mean_absolute_difference_as_percent_of_the_mean_size": 114.7, "mean_absolute_difference_in_changes_between_members_as_percent_of_their_mean_size": 41.2}}}, {"quantity": "the reaction energy, in eV", "methods_and_checks": ["A model of a step in thermal atomic layer etching. Materials and reagents are varied systematically, so this pair needn't be a known or workable etch. A star marks what is bound to the surface. Each gas is the one written molecule, though some would condense or form dimers, as those of Al and Ga do strongly. Plane-wave PAW DFT on slabs in the DFT code, with no zero-point terms. A learned potential proposed the structures, r²SCAN+rVV10 converged them, and any other method is a single point on those. This sort missed our check against the temperatures at which chlorosilanes begin to exchange Cl for F on fluoride powders, which tests only an order. Over 14 cases, the path's highest point over the free reagent in r²SCAN+rVV10 put 16 of 22 like pairs (73%) in the measured order, where the mark was 75% and chance gives 50%. No other reagent or sort of surface was tested. Si(CH₃)₄, which doesn't react, lay above SiCl₄ on 5 of the 5 fluorides that have both values, where the mark was 5 of 6. No single step's measured barrier was found. RPBE has no dispersion term, so can put a state that dispersion binds, as it does a large adsorbed molecule, far too high. The methods' agreement is therefore also counted without it. A value “on a cluster” is a hybrid's on the slab, corrected to the named method on a cluster that is cut from it, and so isn't independent of that hybrid's. A search with twice the effort and another seed led DFT to a highest saddle or a product over 0.1 eV lower in 8 of 28 repeated cases (by up to 1.19 eV), and to another sort of outcome in 3. On bare oxides alone, it found a lower one in 4 of 7. "], "members": [{"member": "CH₃", "note": "F* + Al(CH₃)₃ → CH₃* + AlF(CH₃)₂. Its own record lists a doubt.", "r²SCAN+rVV10": -0.38, "CCSD(T) on a cluster": -0.44, "HSE06-D3(BJ)": -0.46, "rev-vdW-DF2": -0.46, "RPBE": -0.29, "ωB97M-V": -0.43}, {"member": "Cl", "note": "F* + AlCl(CH₃)₂ → Cl* + AlF(CH₃)₂. Its own record lists a doubt.", "r²SCAN+rVV10": 0.44, "CCSD(T) on a cluster": 0.4, "HSE06-D3(BJ)": 0.34, "rev-vdW-DF2": 0.34, "RPBE": 0.49, "ωB97M-V": 0.39}], "agreement": {"margin": 0.03, "all methods but CCSD(T) on a cluster and RPBE": {"on_each_member's_sign": {"agree": 2, "disagree": 0}, "on_each_pair's_order": {"agree": 1, "disagree": 0}}, "all methods": {"on_each_member's_sign": {"agree": 2, "disagree": 0}, "on_each_pair's_order": {"agree": 1, "disagree": 0}}, "HSE06-D3(BJ) against r²SCAN+rVV10": {"on_each_member's_sign": {"agree": 2, "disagree": 0}, "on_each_pair's_order": {"agree": 1, "disagree": 0}, "mean_difference": -0.09, "mean_absolute_difference_as_percent_of_the_mean_size": 22.0, "mean_absolute_difference_in_changes_between_members_as_percent_of_their_mean_size": 2.4}, "rev-vdW-DF2 against r²SCAN+rVV10": {"on_each_member's_sign": {"agree": 2, "disagree": 0}, "on_each_pair's_order": {"agree": 1, "disagree": 0}, "mean_difference": -0.09, "mean_absolute_difference_as_percent_of_the_mean_size": 22.0, "mean_absolute_difference_in_changes_between_members_as_percent_of_their_mean_size": 2.4}, "ωB97M-V against r²SCAN+rVV10": {"on_each_member's_sign": {"agree": 2, "disagree": 0}, "on_each_pair's_order": {"agree": 1, "disagree": 0}, "mean_difference": -0.05, "mean_absolute_difference_as_percent_of_the_mean_size": 12.2, "mean_absolute_difference_in_changes_between_members_as_percent_of_their_mean_size": 0.0}, "CCSD(T) on a cluster against r²SCAN+rVV10": {"on_each_member's_sign": {"agree": 2, "disagree": 0}, "on_each_pair's_order": {"agree": 1, "disagree": 0}, "mean_difference": -0.05, "mean_absolute_difference_as_percent_of_the_mean_size": 12.2, "mean_absolute_difference_in_changes_between_members_as_percent_of_their_mean_size": 2.4}, "RPBE against r²SCAN+rVV10": {"on_each_member's_sign": {"agree": 2, "disagree": 0}, "on_each_pair's_order": {"agree": 1, "disagree": 0}, "mean_difference": 0.07, "mean_absolute_difference_as_percent_of_the_mean_size": 17.1, "mean_absolute_difference_in_changes_between_members_as_percent_of_their_mean_size": 4.9}}}]}